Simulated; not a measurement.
{"molecule": "SeMe(NCO)", "what": "The cross section and rate for the ionisation of (isocyanato)(methyl)selenium by electrons, with its polarisability, in the gas", "formula": "C2H3NOSe", "ligands": {"Me": "methyl", "NCO": "isocyanato"}, "about": "Each species is calculated as one molecule in vacuum, in its lowest form found. Molecules are chosen to fill series, and some have never been made.", "series": ["The ions of MMe(NCO), in the gas", "The ions of Se(NCO)X, in the gas", "The ions of SeMeX, in the gas", "The ions of SeMe₂₋ₙ(NCO)ₙ, in the gas"], "method": {"structure": "The lowest form found of the neutral, a singlet, from starts that the learned potential OrbMol-v2 proposed. It was relaxed in ωB97X-D3(BJ), in PySCF.", "cross_section": "The binary-encounter-Bethe (BEB) model of Kim and Rudd (Phys. Rev. A 50, 3954), a formula with no fitted constant, on the binding and kinetic energies of Hartree–Fock orbitals from PySCF 2.15.1. Those are in def2-TZVP. The level with the largest share (96%) of the orbital that ωB97X-D3(BJ)'s ion lacks is moved to ωB97M-V's vertical ionisation energy, as is any that lies above that, and the others keep Hartree–Fock's energies, which are often too deep. The rates depend strongly on those levels, so they're rougher than the peak. It's the total over all the ions that a collision gives, but leaves out excitation followed by autoionisation. Orbitals of like energies are listed together. Atoms beyond Ne have that basis uncontracted, and SBKJC core potentials, after Huo and Kim (Chem. Phys. Lett. 319, 576). Ionisation from those cores is left out.", "on_G₀W₀'s_levels": "The same sum, on ωB97X-D3(BJ)'s orbitals in that basis, with their binding energies from PySCF's G₀W₀ (density-fitted, by analytic continuation), and with no level moved. Each estimates a band of the photoelectron spectrum, without spin–orbit coupling, though beyond about 20 eV a real band often breaks up into satellites. Levels that DFT puts deeper than 40 eV only keep DFT's energies, and are marked so. A level's make-up is Löwdin's, in the free atoms' orbitals.", "dipole_and_polarisability": "ωB97M-V without its VV10 term, in PySCF, with all electrons in x2c-TZVPPall and diffuse functions. The polarisability is the electronic part alone, from the dipole in small static fields."}, "checks_against_measurements": ["On 13 measured peak cross sections of main-group molecules (etchants, CO2 and halides of Si, Ga, Ge and Sn), BEB on Hartree–Fock's levels is off by a mean of 1.54 Å² (20.6%), and it misses the limits that were set beforehand (20% in values, 50% in their differences, and 85% of those with the right sign). Its mean signed error is -9.8%, and its largest is 3.71 Å². Its differences between related molecules are 38% off, and 10 of the 11 that are clearly not zero have the right sign. On those 13, BEB on G₀W₀'s levels is off by 22.7%, and misses the limits too. On 7 more (alcohols, oxides of nitrogen and C2H2), which are too few to judge, the two are off by 12.5% and 20.6%, or 16.1% and 19.5% with a rough value for SiMe4.", "The rates, and the cross sections away from the peak, aren't checked.", "On 240 measured photoelectron bands up to 20 eV, of 50 small closed-shell molecules with no metal (matched in order), G₀W₀ is off by a mean of 0.24 eV (1.6%) and at most 1.0 eV, which passes the limit of 3% that was set beforehand. On 58 measured first bands of closed shells, many with heavy atoms, G₀W₀ is off by a mean of 0.15 eV (1.3%) and at most 0.5 eV, which passes the limit of 3% that was set beforehand. Radicals' aren't checked.", "On 16 measured polarisabilities (of hydrides, halides, three metallocenes and OsO4), ωB97M-V is off by a mean of 0.31 Å³ (3.6%), which passes the limit of 6% that was set beforehand, as do its trends. It had no case like this one, so this counts as unchecked."], "vertical_ionisation_energy_eV": {"ωB97M-V": 8.67, "PBE0-D3(BJ)": 8.57, "r²SCAN-D4": 8.46, "B2GP-PLYP-D3(BJ)": 8.63, "CCSD(T)": 8.74}, "Hartree–Fock_orbitals_[binding_eV,kinetic_eV,electrons]": [[9.1, 25.3, 2, "moved to the ionisation energy"], [11.7, 37.9, 2], [13.0, 44.5, 2], [14.0, 35.5, 2], [15.8, 31.9, 2], [16.5, 26.3, 2], [17.7, 45.0, 4], [18.0, 37.5, 2], [20.0, 68.4, 2], [24.2, 30.8, 2], [28.2, 27.0, 2], [34.3, 55.7, 2], [39.8, 75.0, 2], [308.4, 435.9, 4], [424.4, 601.9, 2], [560.8, 794.4, 2]], "BEB_cross_section_Å²": {"10 eV": 0.288, "12 eV": 0.742, "15 eV": 1.69, "20 eV": 3.7, "30 eV": 7.03, "50 eV": 9.94, "70 eV": 10.7, "100 eV": 10.5, "200 eV": 8.43, "500 eV": 5.0, "1000 eV": 3.05}, "its_peak": {"eV": 78, "Å²": 10.7}, "BEB_rate_coefficient_for_Maxwellian_electrons_m³_per_s": {"kT = 2 eV": {"value": 3.8e-16, "with_the_methods'_highest_and_lowest_ionisation_energies": [3.7e-16, 4.3e-16]}, "kT = 3 eV": {"value": 2.5e-15, "with_the_methods'_highest_and_lowest_ionisation_energies": [2.5e-15, 2.8e-15]}, "kT = 5 eV": {"value": 1.5e-14, "with_the_methods'_highest_and_lowest_ionisation_energies": [1.4e-14, 1.5e-14]}, "kT = 10 eV": {"value": 7.3e-14, "with_the_methods'_highest_and_lowest_ionisation_energies": [7.2e-14, 7.4e-14]}}, "on_G₀W₀'s_levels": {"G₀W₀_levels_[binding_eV,kinetic_eV,electrons,make-up]": [[8.8, 28.2, 2, "73% Se 4p"], [11.1, 44.1, 2, "38% N 2p, 21% O 2p"], [11.9, 45.5, 2, "43% N 2p, 34% O 2p"], [13.2, 33.9, 2, "33% Se 4p, 25% C 2p"], [14.8, 33.8, 2, "46% C 2p, 30% H 1s"], [15.4, 27.1, 2, "57% C 2p, 31% H 1s"], [16.0, 44.1, 4, "37% C 2p, 35% O 2p"], [16.5, 43.3, 2, "23% O 2p, 20% C 2p"], [17.5, 63.1, 2, "47% O 2p"], [21.7, 32.2, 2, "26% C 2s, 23% Se 4s"], [24.7, 27.1, 2, "33% Se 4s, 30% C 2s"], [29.2, 55.6, 2, "45% N 2s, 25% C 2p"], [33.9, 76.1, 2, "55% O 2s"], [281.9, 435.4, 4, "99% C 1s", "DFT's"], [393.0, 601.3, 2, "100% N 1s", "DFT's"], [524.2, 793.7, 2, "100% O 1s", "DFT's"]], "BEB_cross_section_Å²": {"10 eV": 0.246, "12 eV": 0.722, "15 eV": 1.82, "20 eV": 4.29, "30 eV": 7.99, "50 eV": 11.1, "70 eV": 11.8, "100 eV": 11.6, "200 eV": 9.28, "500 eV": 5.48, "1000 eV": 3.33}, "its_peak": {"eV": 76, "Å²": 11.9}, "BEB_rate_coefficient_for_Maxwellian_electrons_m³_per_s": {"kT = 2 eV": 3.9e-16, "kT = 3 eV": 2.7e-15, "kT = 5 eV": 1.6e-14, "kT = 10 eV": 8.2e-14}, "agreement": "Its first level, at 8.76 eV, is 1% above ωB97M-V's vertical ionisation energy. Its peak is 11% above that on Hartree–Fock's levels, and its rate at kT = 3 eV is 7% above theirs."}, "in_ωB97M-V": {"dipole_moment_D": 3.18, "mean_polarisability_Å³": 9.54}, "atoms_in_ωB97X-D3(BJ)_Å": "Se 0.000 0.000 0.000; C -0.549 1.380 -1.227; H -1.632 1.380 -1.326; H -0.089 1.130 -2.185; H -0.186 2.347 -0.885; O -1.128 -0.034 3.685; C -0.991 0.284 2.571; N -0.913 0.696 1.439", "run_times": ["ωB97X-D3(BJ) relaxations of a neutral species, with its vibrations, and its single points in four functionals and with spin–orbit coupling, and its ions at that structure, its Hartree–Fock orbitals and its dipole in small fields, in PySCF (8 atoms): 528 s on 4 vCPUs (AMD EPYC).", "ωB97X-D3(BJ) single points of a neutral and its cation, with the neutral's Hartree–Fock orbitals and G0W0 levels, in PySCF (8 atoms): 38 s on 4 vCPUs (Intel Xeon)."]}